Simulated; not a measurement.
{"formula": "Ti2VIn", "space_group": "P4/mmm", "property": "magnetocrystalline anisotropy and orbital moments", "method": {"name": "r²SCAN with spin–orbit coupling, in the projected form, by second variation, summed by tetrahedra", "program": "dft", "known_error": "On 20 ferromagnetic metals in our tests, given their measured structures and orders, it had the measured easy direction for 16 and the anisotropy constant within a factor of two for 10, but another order can reverse its sign. r²SCAN has no unique form for spins that can tilt. On 60 random magnets with small cells, in the DFT code but with smearing, older PAW data and coarser k-meshes, the spin–orbit part in its multicollinear form, which we trust less, differed from the projected form's by a median of 21%, and had the other sign for 6. In the projected form, second variation came within 10% of self-consistent runs for 56 of the 58 of those that had both."}, "notes": ["The anisotropy is for 0 K, and includes the dipolar energy. We haven't tested the orbital moments against measurements.", "The remaining notes are on the crystal's structure and ground state.", "r²SCAN can give a metal moments that are too large, or that the real one lacks, and can choose the wrong order."], "values": {"anisotropy_constant_MJ_per_m3": -0.14, "anisotropy_energy_meV_per_magnetic_atom": -0.06, "easy_plane_at_right_angles_to": "c", "direction_is_clear_of_the_k_point_error": true, "orbital_moments_μB": {"spins along c": {"Ti": -0.006, "V": -0.016}, "spins along a": {"Ti": -0.008, "V": -0.019}}}, "structure": {"cell": {"a": 3.295, "c": 6.407}, "sites": [["Ti", "2g", 0, 0, 0.2175], ["V", "1c", 0.5, 0.5, 0], ["In", "1d", 0.5, 0.5, 0.5]], "relaxed_in": "r²SCAN", "starting_structure": "a calculated one from the Open Quantum Materials Database"}, "ground_state": {"method": "r²SCAN", "program": "dft", "energy_above_hull_meV_per_atom": 0, "magnetic_order": "antiferromagnetic"}, "notes_on_the_results": {"notes": ["In the calculated order, spins are parallel out to 4.66 Å, and opposed in all of the V–V pairs at 6.41 Å and in none at 6.59 Å. The real crystal's pattern can be another.", "Spin–orbit coupling is added to the collinear state by second variation. In r²SCAN the spin moments within atomic spheres are Ti ±0.35, V ±1.53 μB. The magnetic atoms are taken to be those of V.", "The spins lie in the plane at right angles to c. Along c they cost 0.060 meV per magnetic atom more, so K = −0.139 MJ/m³, to within about 0.006 from the k-points and how they are summed.", "In meV per magnetic atom, the energy along a less that along c is made of −0.045 from spin–orbit coupling in second variation with smearing, −0.005 from removing the smearing and −0.011 from the dipolar fields between the atoms (without a sample's shape). Half the change in each element's spin–orbit energy is Ti +0.005, V −0.011, In −0.039. That splits what two elements cause together equally between them, and would add up to the first part if second order were exact.", "Orbital moments are means over a site's atoms, projected on orthogonalised (Löwdin) atomic orbitals, in second variation, and positive where parallel to the atom's spin.", "The dipolar part is summed over the spin density of the run without spin–orbit coupling. It leaves out each atom's field on itself, taking an atom to be all the points that lie nearest to it. With touching spheres as the atoms, it would be −0.009 meV per magnetic atom, in place of −0.011.", "In its projected form, r²SCAN sees the spin density only along the direction that is being tested, so a tilt of the spins away from that direction has no exchange field.", "The finest k-mesh has 2,904 points. The directions' energies are summed on it by tetrahedra, which have no smearing but converge more slowly with the k-mesh. The density, the spin and orbital moments and the elements' shares have a Gaussian smearing of 0.1 eV. The PAW data and the cutoff, of 429 eV, are the defaults of the DFT code."]}, "run_times": {"this_property": ["r²SCAN single point (8 atoms, 363 k-points, spin-polarised): 21 s on 4 vCPUs (Intel Xeon).", "NumPy and SciPy, dipolar sum over the spin density: 4 s on 4 vCPUs (Intel Xeon).", "r²SCAN single point with force-theorem magnetic anisotropy, continued from the converged state (8 atoms, 363 k-points, 2,904-point k-mesh for the non-self-consistent bands, spin-polarised): 4.5 min on 4 vCPUs (Intel Xeon).", "Together these used 20 vCPU-minutes."]}}